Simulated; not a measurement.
{"fragment": "C", "formula": "C", "face": "CoSi(100)", "about": "Part of a network of reactions for the thermal atomic layer deposition of CoSi on itself. The slab was cut from the crystal at rev-vdW-DF2's lattice (a = 4.419 Å), and is 7.5 Å thick, with its lowest 50% of atoms held and Co and Si outermost. In rev-vdW-DF2 it had the lowest surface energy, by only 1 to 3%, of 29 endings of 6 low-index faces that aren't polar, each in its smallest cell, at chemical potentials midway between those of the film's equilibria with its two neighbouring solids. In rev-vdW-DF2's tests of this slab with Cl, CO and an adatom, a finer k-mesh than the energies' moved an energy of adsorption by up to 0.008 eV (0.5%), a wider cell (where the site was the same) by 0.005 eV (0.3%), and more held layers by 0.01 eV (0.7%), where the percentages are of those energies' mean size. The clean slab has no moment in rev-vdW-DF2, but r²SCAN+rVV10 has a magnetic state that is 20 meV an atom lower, which isn't used.", "method": "Plane-wave PAW DFT. rev-vdW-DF2 made the structures and vibrations, from starts that learned potentials proposed, and r²SCAN+rVV10, optB88-vdW and RPBE are single points on those structures. optB88-vdW is close kin to rev-vdW-DF2, so their agreement shows little, and RPBE has no dispersion, so it binds large fragments too weakly. A star marks what is adsorbed. Each fragment is alone in its cell on a clean face, where a film that grows is crowded and rough. Energies are electronic, with no zero-point energy unless they say so. The slab is Co48Si48, with its lowest 48 atoms held, in a cell of 1.17 nm² by 20 Å, with a dipole correction. Its k-mesh is 2×2 shifted for structures and 3×3 for energies, which are extrapolated from a Gaussian smearing of 0.2 eV. Each energy had a search for lower electronic states. rev-vdW-DF2's also tested for a magnet, and the other methods have spin only where it found one. Free molecules and solids were relaxed in rev-vdW-DF2 too, in cells and meshes of their own, and each method has one cutoff for them and the slab. Atoms count as bonded within 1.22 times the sum of their covalent radii plus 0.1 Å, and hollows of different stacking aren't told apart. Wavenumbers are with the slab held still, so by the reduced mass the stretch of a bond to one of its atoms is too low, by up to about half where that atom is much the lighter.", "search": "The learned potential PET-MAD relaxed 32 starts, which were made by docking it at random sites. Another learned potential relaxed 48 more starts. DFT relaxed 2 of the proposed structures.", "known_errors": ["Against 9 binding energies of H, O and small molecules on Ru, Rh and Ir, derived from measurements, the mean absolute error was 0.33 eV (29% of the mean size) in rev-vdW-DF2, 0.49 (43%) in r²SCAN+rVV10, 0.33 (29%) in optB88-vdW and 0.29 (25%) in RPBE. In rev-vdW-DF2, all of them were too strong. RPBE's error is mostly that of NH₃ and two alkanes, which it binds too weakly or not at all. In rev-vdW-DF2, 7 differences between them of over 0.2 eV (0.61 on average) were 25% off, and 100% had the right sign. So rev-vdW-DF2 missed our pass mark (0.2 eV and 25%, with differences under 50% off and 85% right in sign). Trends between faces are barely tested. No measured case had a halogen, a precursor or a large ligand, or was on Mo or a compound.", "A random 75 early fragments were searched again, about three times as hard and from another seed. In rev-vdW-DF2 that found a state over 0.1 eV lower (3% of a mean formation energy) in 6 of them, by at most 0.8 eV. The larger ones among them had had about 50 to 65 starts on PET-MAD, where later ones have 112."], "formation_energy_eV": {"reaction": "CH4(g) → C* + 2 H2(g)", "rev-vdW-DF2": 2.56, "r²SCAN+rVV10": 2.78, "optB88-vdW": 2.52, "RPBE": 3.09, "range": "0.57 eV, 21% of their mean size (0.26 eV without RPBE)", "signs": "agree"}, "in_rev-vdW-DF2": {"bonded": "C to 3 Co and 2 Si", "bonds_to_the_slab_Å": {"C1–Si(s)": [1.81, 1.83], "C1–Co(s)": [1.97, 1.97, 2.08]}, "bader_charge_e": -1.89, "work_function_eV": {"clean": 4.79, "with_it": 4.81}, "d_band_centre_of_the_bonded_atoms_when_clean_eV": -1.27, "largest_move_of_a_slab_atom_Å": 0.83, "wavenumbers_cm-1": "316 520 859", "poses_and_their_eV_above_it_on_the_structures_mesh": [["C to 3 Co and 2 Si", 0.0], ["C to 2 Co and 2 Si", 0.16]], "structure_Å": "C1 0.00 0.00 -0.13; Co(s) 0.41 0.44 -2.12; Co(s) -0.56 -1.74 -0.85; Si(s) -1.67 0.51 -0.70; Si(s) 1.66 0.02 0.59; Co(s) 0.09 1.96 -0.09"}, "notes_on_the_results": {"doubts": ["It moves an atom of the slab by 0.83 Å, so it doesn't simply lie on the face as that was cut."]}, "run_times": ["a search for a fragment's poses with the learned potential PET-MAD (97 atoms): 126 s on 16 vCPUs (AMD EPYC).", "relaxations with a learned potential, and not DFT (97 atoms): 3 s on one shared H100.", "rev-vdW-DF2 relaxation of a slab, 3 runs (96 to 97 atoms): 26 to 85 s each on 16 vCPUs (AMD EPYC).", "rev-vdW-DF2 single point on a slab, with a search for lower electronic states, 3 runs (96 to 97 atoms): 28 to 513 s each on 16 vCPUs (AMD EPYC).", "r²SCAN+rVV10 single point on a slab, with a search for lower electronic states, 2 runs (96 to 97 atoms): 214 to 227 s each on 16 vCPUs (AMD EPYC).", "optB88-vdW single point on a slab, with a search for lower electronic states, 2 runs (96 to 97 atoms): 61 to 71 s each on 16 vCPUs (AMD EPYC).", "RPBE single point on a slab, with a search for lower electronic states, 2 runs (96 to 97 atoms): 49 to 53 s each on 16 vCPUs (AMD EPYC).", "rev-vdW-DF2 force constants of an adsorbate by finite differences in the DFT code (97 atoms): 127 s on 16 vCPUs (AMD EPYC)."]}